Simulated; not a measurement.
{"formula": "Sb2Te2Se", "space_group": "R3m", "property": "Bader charges", "method": {"name": "r²SCAN+rVV10, with Bader's analysis of the density", "program": "our DFT code", "known_error": "In our tests on over 100 crystals, our DFT code's and VASP's mean charges of an element differed by 0.01 e in the median, and by about 0.3 e at most, in perchlorates, where our DFT code's match a calculation with all the electrons."}, "notes": ["Sites are numbered by element in the order of the structure's list, and are given only where an element's atoms differ by 0.05 e or more.", "A Bader charge is not an oxidation state: in a salt it's usually smaller, and in an alloy it also counts how the atoms share the space.", "Our own script averages the atoms' charges, and gives any maximum of the density on a bond between two like atoms of a non-metal or metalloid to those atoms.", "The values leave out spin–orbit coupling.", "The remaining notes are on the crystal's structure and ground state.", "The ground state's two gaps alone don't show whether spin–orbit coupling has inverted the bands.", "Without spin–orbit coupling, a narrow gap in r²SCAN+rVV10 of a compound of Sb, Te, Hg or Tl can be too wide as well as too narrow.", "With spin–orbit coupling a gap in r²SCAN+rVV10 is usually too narrow, unless the bands are inverted, so it needn't be nearer the real one than the gap without."], "structure": {"cell": {"a": 4.202, "c": 30.187}, "sites": [["Sb", "3a", 0, 0, 0], ["Sb", "3a", 0, 0, 0.1995], ["Te", "3a", 0, 0, 0.3906], ["Te", "3a", 0, 0, 0.5986], ["Se", "3a", 0, 0, 0.8178]], "relaxed_in": "r²SCAN+rVV10", "starting_structure": "a calculated one from the Alexandria database"}, "values": {"mean_charges_e": {"Sb": 0.72, "Te": -0.4, "Se": -0.64}, "charges_of_unlike_sites_e": {"Sb1": 0.59, "Sb2": 0.84, "Te1": -0.29, "Te2": -0.51}, "mean_basin_volumes_Å3": {"Sb": 24.8, "Te": 35.9, "Se": 32.5}}, "ground_state": {"method": "r²SCAN+rVV10", "program": "our DFT code", "energy_above_hull_meV_per_atom": 30, "magnetic_order": "none"}, "notes_on_the_results": {"notes": ["The remaining notes are on the crystal's structure and ground state.", "The crystal lies 30 meV per atom above another structure of this formula, a measured one (COD 9007591) in space group R-3m."]}, "run_times": {"this_property": ["Our DFT code, r²SCAN+rVV10 single point with Bader charges (5 atoms, 338 k-points): 16 s on 4 vCPUs (AMD EPYC)."]}}